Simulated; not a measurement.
{"formula": "Co2ZrGe4O12", "space_group": "P4/nbm", "property": "altermagnetism and spin splitting", "method": {"name": "r²SCAN+U (U = 2.3 eV on Co)", "program": "dft", "known_error": "Its classing of a given order agreed with a second analysis for all 137 antiferromagnets in our tests, and r²SCAN overstated the largest splitting by 40% in the one metal that we set against photoemission (Yang et al., arXiv:2405.12575)."}, "notes": ["These values belong to the calculated collinear order, which may well not be the real one, and another order would have others.", "The remaining notes are on the crystal's structure and ground state.", "In our tests on oxides, the gap in r²SCAN with a U missed measured ones by 0.5 eV on average, and was about as often too wide as too narrow.", "r²SCAN+U can choose the wrong magnetic order, or give one to a crystal that really has none."], "values": {"is_altermagnet": true, "largest_spin_moment_within_a_sphere_μB": 2.62, "wave_type": "d", "mean_splitting_in_the_top_1_eV_of_filled_states_eV": 0.016, "mean_splitting_in_the_bottom_1_eV_of_empty_states_eV": 0.019, "largest_splitting_in_those_filled_states_eV": 0.099, "is_clearly_below_other_sorts_of_order": false, "best_other_order_less_best_altermagnet_meV_per_magnetic_atom": 0.3}, "structure": {"origin_choice": 2, "cell": {"a": 9.583, "c": 4.789}, "sites": [["Co", "4e", 0, 0, 0], ["Zr", "2a", 0.25, 0.25, 0], ["Ge", "8l", 0.5169, 0.25, 0.5], ["O", "8m", 0.1272, 0.8728, 0.3254], ["O", "16n", 0.0728, 0.1639, 0.2365]], "relaxed_in": "r²SCAN+U (U = 2.3 eV on Co)", "starting_structure": "a calculated one from the Open Quantum Materials Database"}, "ground_state": {"method": "r²SCAN+U", "program": "dft", "energy_above_hull_meV_per_atom": 0, "magnetic_order": "antiferromagnetic"}, "notes_on_the_results": {"notes": ["In the calculated order, spins are opposed in 2/3 of the Co–Co pairs at 4.79 Å and in 2/3 at 6.77 Å. The real crystal's pattern can be another.", "It is an altermagnet, of d-wave type. No translation or inversion takes one spin's atoms to the other's, but a fourfold rotation does. So the two spins' bands are split, with a sign that changes across two surfaces through Γ. Of the orders that were searched, the best that isn't an altermagnet lies within 0.5 meV per Co of it, which is too close to rank. That compares the best order of each sort on the structure and k-points of the search's rougher runs, and so leaves out what each gains by relaxing. An order that alternates from cell to cell is no altermagnet. For each of the 5 distinct ways to double the cell, the one that is most like this order was also run, with no atom moved from this order's own relaxed structure. The lowest of those, which alternates across the (100) planes, lies 0.6 meV per Co higher. The energy that is given for the best other order counts the lowest of the doubled cells too.", "The splittings leave out spin–orbit coupling, and are between each band and the same band of the other spin at its k-point. A mean splitting is over a mesh of 251 k-points that is skewed to keep off the planes where symmetry allows no splitting. The largest splitting found in the top 1 eV of the filled states is 0.099 eV, between −0.54 and −0.44 eV from the valence top, at a point near k = (0.33, 0.33, 0.5). Bands are paired in order of energy, which understates a splitting where they cross. Here k is in the reciprocal axes of the conventional cell."]}, "run_times": {"this_property": ["r²SCAN+U single point with band energies (38 atoms, 80 k-points, bands at 125 k-points, spin-polarised): 98 s on 16 vCPUs (AMD EPYC).", "r²SCAN+U single point, 6 runs (spin-polarised): from 43 s (38 atoms, 96 k-points) to 4.9 min (76 atoms, 48 k-points) on 16 vCPUs (AMD EPYC), summing to 16 min.", "Together these used 4.8 vCPU-hours."]}}